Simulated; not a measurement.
{"material": "amorphous Si₄₀K₂₇Al₂₀Ge₁₃ oxide", "family": "silicate glasses and oxynitrides", "design": {"base": "Si", "second": "Al", "second_percent": 20, "third": "Ge", "third_percent": 13, "fourth": "K", "fourth_percent": 27, "nitrogen": 0}, "nominal_atomic_percent": {"Al": 8.02, "Ge": 5.21, "K": 10.82, "O": 59.92, "Si": 16.03}, "method": "One cell of this glass, which learned potentials quenched from the melt and DFT then relaxed. One cell's values scatter about the glass's. Springs kept the hot anions from pairing. So fast a quench leaves more disorder than a real glass has, and the composition may really crystallise or unmix. VASP then calculated the cells in r²SCAN+rVV10 at one k-point, without spin. A cell counts as relaxed if no force is over 0.15 eV/Å. A learned potential proposes how the ions follow a strain or a field, and directions in which it slides are pinned. That can leave one cell's modulus a fifth too high. The moduli are Voigt's averages, an upper bound. Neighbours are counted within 1.32 times the cation's usual distance to its three nearest anions, and their means are over the cations. The mean bond length averages each kind of bond's median. The formation energy is from the elements' crystals and molecules, whose runs had their own cutoff and k-meshes, with no correction. The electrons' responses are plain r²SCAN's. The spectrum is of independent electrons on a finer mesh, with the empty bands raised by HSE06's shift. Tauc's line is fitted where α is 30,000 to 200,000 per cm, and no gap is given where it ends well below the cells' lowest transitions. The index is at 633 nm, from ε∞ in a finite field, with that spectrum's dispersion.", "check_against_measurements": {"summary": "Against measurements on dense films and bulk glasses of oxides and oxynitrides, this method's mean error, and its root-mean-square error in a change, were: density 1% low and 5% (45 cases); Young's modulus 18% low and 21% (29 cases); index 1% high and 3% (34 cases); dielectric constant κ 3% low and 37% (76 cases); Tauc gap 13% low and 23% (31 cases, and 1 with no value). Over amorphous materials of all sorts, they were 1% high and 2% for 50 bond lengths, and 1% high and 13% for 53 coordination numbers. No formation energy or thermal conductivity was compared.", "properties": {"density": {"bar": "met", "least_change_taken_as_resolved": "12%"}, "Young's modulus": {"bar": "missed, with an error in a change of 21% (23% among films), against a bar of 11% and 64% for predicting no change", "least_change_taken_as_resolved": "26%"}, "refractive index": {"bar": "missed, with an error in a change of 4.1% among films, against a bar of 3.5% and 19% for predicting no change", "least_change_taken_as_resolved": "7%"}, "dielectric constant κ": {"bar": "missed, with an error in a change of 37% (45% among films), against a bar of 15% and 90% for predicting no change", "least_change_taken_as_resolved": "57%"}, "Tauc gap": {"bar": "missed, with an error in a change of 23%, against a bar of 9% and 39% for predicting no change", "least_change_taken_as_resolved": "26%"}, "mean bond length": {"bar": "missed, with an error in a change of 2.7% among films, against a bar of 2% and 22% for predicting no change", "least_change_taken_as_resolved": "4%"}, "mean coordination number": {"bar": "missed, with an error in a change of 13% (15% among films), against a bar of 10% and 69% for predicting no change", "least_change_taken_as_resolved": "17%"}}}, "atoms_in_the_cell": {"Al": 8, "Ge": 5, "K": 10, "O": 59, "Si": 16}, "density_g_per_cm3": 2.65, "youngs_modulus_gpa": 59.815, "mean_coordination": 4.923, "mean_bond_length_angstrom": 2.17, "formation_energy_ev_per_atom": -2.758, "static_dielectric_constant": 6.076, "refractive_index": 1.53, "tauc_gap_ev": 5.674, "bulk_modulus_gpa": 39.199, "shear_modulus_gpa": 24.009, "electronic_dielectric_constant": 2.31, "hse06_gap_between_levels_at_gamma_ev": 5.172, "failures": [], "structure_from_the_learned_potential": {"cubic_cell_side_angstrom": 11.457, "positions_angstrom": {"Al": [[10.155, 9.224, 4.931], [10.229, 3.943, 6.336], [9.951, 4.219, 3.856], [8.316, 8.369, 9.277], [1.292, 5.598, 5.033], [3.174, 7.66, 6.054], [11.016, 1.917, 9.884], [3.822, 0.056, 10.633]], "Ge": [[1.586, 8.2, 3.658], [2.086, 0.86, 8.332], [1.498, 2.647, 5.808], [5.011, 6.043, 3.925], [8.933, 9.789, 0.346]], "K": [[2.892, 4.557, 8.275], [6.844, 2.999, 6.767], [11.254, 7.073, 7.876], [0.722, 9.694, 10.059], [6.434, 7.019, 6.997], [2.896, 5.436, 1.072], [8.605, 3.812, 0.773], [4.535, 11.393, 4.8], [11.014, 7.024, 1.509], [10.024, 1.007, 4.671]], "O": [[8.104, 10.746, 7.033], [6.916, 9.199, 8.706], [9.2, 8.388, 6.198], [4.587, 4.531, 3.179], [1.616, 6.438, 3.493], [6.786, 6.145, 4.007], [3.896, 8.49, 7.416], [10.496, 9.25, 0.471], [8.896, 10.157, 4.09], [1.557, 2.489, 1.835], [0.338, 3.467, 9.575], [6.918, 0.559, 8.936], [11.047, 5.034, 5.077], [9.129, 5.394, 2.899], [9.711, 9.247, 8.648], [5.473, 4.835, 8.429], [1.839, 8.855, 2.018], [10.105, 5.367, 10.274], [9.563, 4.648, 7.749], [10.933, 1.929, 0.228], [4.874, 1.029, 0.151], [11.373, 8.541, 3.969], [6.061, 6.315, 10.577], [8.537, 10.951, 10.603], [1.27, 5.952, 10.157], [2.116, 11.435, 2.658], [8.012, 8.209, 11.054], [2.538, 1.973, 7.034], [8.548, 7.899, 2.957], [4.409, 6.502, 5.455], [3.752, 2.013, 3.076], [8.452, 6.741, 8.755], [1.74, 6.701, 6.314], [5.768, 8.393, 0.851], [5.356, 10.698, 7.248], [0.261, 4.418, 0.63], [9.308, 1.746, 9.468], [11.389, 2.673, 6.54], [5.854, 2.471, 4.54], [5.966, 2.76, 1.833], [2.628, 10.761, 7.635], [7.904, 10.191, 1.679], [0.479, 0.706, 8.985], [2.205, 4.135, 5.315], [4.185, 9.945, 2.266], [7.291, 6.29, 1.364], [6.33, 9.174, 3.424], [7.329, 1.814, 11.231], [7.736, 4.426, 9.762], [4.309, 10.178, 9.583], [4.509, 7.281, 2.759], [5.501, 3.68, 10.908], [10.626, 10.378, 6.243], [2.651, 10.657, 0.195], [10.6, 3.122, 2.647], [1.409, 1.617, 4.385], [2.776, 8.809, 4.76], [9.075, 3.434, 5.136], [3.125, 1.295, 9.626]], "Si": [[5.834, 2.279, 0.279], [5.184, 8.702, 2.339], [7.922, 9.407, 3.096], [8.059, 0.949, 10.057], [0.224, 4.816, 10.45], [9.416, 9.746, 7.122], [5.118, 2.93, 3.251], [7.912, 6.407, 2.875], [0.077, 2.929, 1.328], [6.122, 4.79, 9.846], [6.741, 7.285, 0.202], [2.219, 1.562, 2.975], [2.662, 10.237, 1.721], [4.028, 9.985, 8.017], [8.969, 5.26, 9.105], [6.8, 10.659, 8.022]]}}, "structure_relaxed_by_dft": {"cubic_cell_side_angstrom": 11.398, "positions_angstrom": {"Al": [[10.113, 9.163, 4.917], [10.167, 3.895, 6.316], [9.918, 4.196, 3.836], [8.27, 8.333, 9.237], [1.311, 5.552, 5.015], [3.172, 7.614, 6.052], [10.953, 1.92, 9.798], [3.799, 0.061, 10.591]], "Ge": [[1.603, 8.133, 3.648], [2.068, 0.817, 8.285], [1.492, 2.609, 5.781], [4.971, 6.003, 3.912], [8.901, 9.779, 0.351]], "K": [[2.873, 4.57, 8.161], [6.788, 2.93, 6.819], [11.169, 7.043, 7.808], [0.762, 9.549, 9.955], [6.471, 6.981, 6.903], [2.959, 5.421, 0.991], [8.573, 3.787, 0.78], [4.472, 11.315, 4.782], [10.976, 6.996, 1.483], [9.956, 0.995, 4.63]], "O": [[8.075, 10.731, 7.005], [6.877, 9.161, 8.653], [9.136, 8.347, 6.181], [4.534, 4.497, 3.161], [1.65, 6.368, 3.472], [6.751, 6.115, 3.994], [3.911, 8.404, 7.419], [10.474, 9.261, 0.476], [8.864, 10.106, 4.081], [1.587, 2.472, 1.777], [0.359, 3.461, 9.488], [6.845, 0.591, 8.883], [11.013, 4.984, 5.07], [9.103, 5.381, 2.889], [9.666, 9.211, 8.625], [5.422, 4.81, 8.374], [1.826, 8.775, 1.996], [10.044, 5.325, 10.24], [9.49, 4.599, 7.721], [10.872, 1.941, 0.196], [4.815, 1.038, 0.189], [11.322, 8.452, 3.963], [5.992, 6.312, 10.515], [8.484, 10.917, 10.525], [1.251, 5.975, 10.05], [2.056, 11.361, 2.634], [7.989, 8.175, 11.014], [2.559, 1.866, 6.946], [8.481, 7.877, 2.888], [4.389, 6.446, 5.456], [3.736, 1.968, 3.088], [8.401, 6.708, 8.723], [1.727, 6.672, 6.286], [5.753, 8.377, 0.86], [5.311, 10.647, 7.2], [0.315, 4.417, 0.601], [9.243, 1.78, 9.384], [11.338, 2.64, 6.549], [5.824, 2.474, 4.564], [5.95, 2.75, 1.855], [2.586, 10.626, 7.645], [7.854, 10.192, 1.673], [0.458, 0.677, 8.933], [2.227, 4.101, 5.333], [4.145, 9.917, 2.246], [7.229, 6.226, 1.349], [6.283, 9.158, 3.435], [7.273, 1.829, 11.171], [7.668, 4.402, 9.74], [4.332, 10.131, 9.563], [4.478, 7.253, 2.752], [5.427, 3.688, 10.881], [10.603, 10.318, 6.219], [2.606, 10.59, 0.168], [10.576, 3.126, 2.614], [1.349, 1.627, 4.329], [2.793, 8.765, 4.75], [9.03, 3.398, 5.1], [3.109, 1.291, 9.568]], "Si": [[5.783, 2.284, 0.301], [5.147, 8.678, 2.34], [7.873, 9.388, 3.08], [8.001, 0.976, 9.991], [0.236, 4.811, 10.368], [9.378, 9.716, 7.098], [5.089, 2.908, 3.263], [7.87, 6.373, 2.851], [0.106, 2.929, 1.293], [6.054, 4.781, 9.803], [6.704, 7.257, 0.201], [2.2, 1.544, 2.944], [2.619, 10.172, 1.696], [4.022, 9.903, 8.007], [8.904, 5.223, 9.073], [6.756, 10.623, 7.975]]}}, "run_times": ["melt and quench on the learned potential PET-MAD-S 1.6 (with VASP's single points, to correct its pressure), 6 runs (98 to 102 atoms): 7,031 to 13,603 s each on 4 vCPUs (AMD EPYC).", "r²SCAN+rVV10 relaxation in VASP, 6 runs (98 to 102 atoms): 646 to 3,262 s each on 16 vCPUs (AMD EPYC, Intel Xeon).", "r²SCAN response to a field in VASP, 4 runs (98 to 101 atoms): 987 to 2,969 s each on 16 vCPUs (AMD EPYC, Intel Xeon).", "r²SCAN+rVV10 force constants in VASP, 4 runs (98 to 101 atoms): 1,058 to 1,993 s each on 16 vCPUs (AMD EPYC).", "r²SCAN+rVV10 elastic constants in VASP, 6 runs (98 to 102 atoms): 2,205 to 3,035 s each on 16 vCPUs (AMD EPYC, Intel Xeon).", "HSE06 levels in VASP, 4 runs (98 to 101 atoms): 167 to 302 s each on 16 vCPUs (AMD EPYC, Intel Xeon).", "r²SCAN optical spectrum in VASP, 4 runs (98 to 101 atoms): 631 to 1,418 s each on 16 vCPUs (AMD EPYC)."]}